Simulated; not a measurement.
{"property": "XPS core-level shifts at a defect", "host": "β-Ga₂O₃", "formula": "Ga2O3", "space_group": "C2/m", "defect": "Ca on a site of Ga next to Zr on a site of Ga", "symbol": "Ca_Ga–Zr_Ga(0)", "charge": 0, "series": ["Core-level shifts of Ca in β-Ga₂O₃", "Core-level shifts of Zr in β-Ga₂O₃", "Core-level shifts of the host's atoms around a guest on a site of Ga next to Zr on a site of Ga in β-Ga₂O₃"], "method": "Every value is calculated by DFT, and not measured, in the plane-wave PAW program VASP 6.6.1. The cell has 170 sites, on a lattice from r²SCAN in our DFT code, with one mean-value k-point, a cutoff of 410 eV, a finer grid for the density than usual and the PAW files Ca_sv, Ga_d_GW, O and Zr_sv. The start is the lowest state of this charge in an earlier search of many sites, shapes and spins, in r²SCAN and HSE06. Its relaxation is in the meta-GGA r²SCAN, as a closed shell. That state's bonds, charges and core levels are used to choose at most three atoms, within 5.5 Å of the defect. On that structure, r²SCAN, the screened hybrid HSE06 and the GGA PBEsol give each one's binding energy as the difference of two total energies (ΔSCF), without and with a whole core hole. Its electron leaves the cell, the valence electrons relax, and the atoms and the other core electrons are held. The hole has no spin, and there is no spin–orbit coupling. Such an energy holds a constant of the PAW file, so only its shift is given, from a reference in the same supercell. Our own code aligns each cell with the perfect one by its far atoms' core levels, and takes out the potential of a charged defect's images, as Kumagai and Oba's point charges (Phys. Rev. B 89, 195205) in the crystal's calculated static permittivity. Bader charges are from critic2, with the smooth valence density summed in the whole density's basins, so they can differ from all-electron ones. The warm-ups start from neutral atoms' density, which in a charged cell draws a harmless warning from VASP's mixer (BRMIX).", "definitions": "A positive shift is to a higher binding energy. It's that between two peaks of one sample, with one Fermi level, in the limit of few defects. A defect that moves the Fermi level also moves all the peaks together, which isn't counted. A charged defect's own potential is counted, with no screening by free carriers or by a nearby defect of the other sign. The initial-state part is from the Kohn–Sham core level in the ground state, and the screening part is the rest, which is negative where the electrons screen the hole better than at the reference. The final state is the one that an SCF with a closed shell reached, and there are no satellites, widths or intensities. Few atoms lie beside a dilute defect, so a shift doesn't show that its peak could be seen. A small v is a vacancy.", "lab_check": "This method missed its lab check, whose mark was a mean miss of 25%. On 36 shifts of a host's atom with one or two known bonds changed, r²SCAN's mean miss was 0.63 eV, or 56% of the measured shifts' mean size (59% in HSE06 and 52% in PBEsol). Of the 34 that were measured at 0.3 eV or more, it gave 33 the right sign and 1 almost no shift, but it gave the smaller shift of Si–H in silicon the wrong sign. All are lines of O, C, Si, Ge or As, so no metal's line was checked, and none was measured at a lone defect in a bulk crystal. They are of the same bond at a surface, at an interface or in a film, where its strain, screening and charge differ. Our shift was too large in 13 of the 14 where our defect was charged (mostly O–H), and too small in 15 of the 22 where it was neutral. On 6 shifts between two forms of a guest, mostly in heavily doped or implanted samples, r²SCAN's mean miss was 2.55 eV (89%), with every sign right. Most of that miss is from two shifts in SiO₂ between forms of opposite charge, which it made about 2.5 times too large.", "known_error": "In our tests in r²SCAN, a cell about twice as large moved 35 shifts at 16 charged defects by a mean 0.02 eV (1.5% of their mean size) and at most 0.08, and 12 shifts at 6 neutral ones by a mean 0.04 eV (6%) and at most 0.15, at a deep defect in silicon. A cutoff of 600 eV with harder PAW files for the light elements moved 20 shifts by a mean 0.01 eV (0.7%). Like atoms' core levels in the perfect cells differ by up to 0.04 eV, and mostly by under 0.01, so a shift of under 0.1 eV means little. Searching 61 defects again, with three times the random moves, found a lower state at 7 of their 183 stable charges (4%).", "lines": [{"line": "Ca 2p", "atom": "Ca1", "which": "the defect's own Ca", "neighbours_in_r²SCAN": "6 O at 2.16 to 2.35 Å", "Bader_charge_in_r²SCAN_e": 1.55, "against": "the line of Ca_Ga(-1) in the same crystal", "shift_eV": {"r²SCAN": 0.5, "HSE06": 0.5, "PBEsol": 0.49}, "agreement_between_methods": "The three methods agree on the sign. They span 0.01 eV, or 2% of their mean size.", "parts_in_r²SCAN_eV": {"initial_state": 0.52, "screening": -0.02}, "alignment_and_images_included_in_r²SCAN_eV": 0.38, "reference_sites_in_r²SCAN": [{"neighbours": "6 O at 2.16 to 2.32 Å", "Bader_charge_e": 1.55}]}, {"line": "Zr 3d", "atom": "Zr2", "which": "the defect's own Zr", "neighbours_in_r²SCAN": "6 O at 1.96 to 2.19 Å", "Bader_charge_in_r²SCAN_e": 2.65, "against": "the line of Zr_Ga(+1) in the same crystal", "shift_eV": {"r²SCAN": -0.62, "HSE06": -0.63, "PBEsol": -0.6}, "agreement_between_methods": "The three methods agree on the sign. They span 0.03 eV, or 5% of their mean size.", "parts_in_r²SCAN_eV": {"initial_state": -0.64, "screening": 0.02}, "alignment_and_images_included_in_r²SCAN_eV": -0.29, "reference_sites_in_r²SCAN": [{"neighbours": "6 O at 2.02 to 2.18 Å", "Bader_charge_e": 2.68}]}, {"line": "O 1s", "atom": "O6", "which": "the O whose bonds the defect changes most, or one of several such, which is on or near a site of its own, 2.1 Å from the nearest part of the defect", "neighbours_in_r²SCAN": "2 Ga at 1.85 to 2.01 Å, 1 Zr at 2.11 Å and 1 Ca at 2.35 Å", "Bader_charge_in_r²SCAN_e": -1.34, "against": "the line of O on the same kind of site in the perfect crystal", "shift_eV": {"r²SCAN": -0.14, "HSE06": -0.11, "PBEsol": -0.15}, "shift_from_the_mean_line_of_all_its_sites_eV": {"r²SCAN": -0.04, "HSE06": -0.01, "PBEsol": -0.04}, "agreement_between_methods": "The three methods agree on the sign. They span 0.04 eV, or 30% of their mean size.", "parts_in_r²SCAN_eV": {"initial_state": -0.25, "screening": 0.11}, "alignment_and_images_included_in_r²SCAN_eV": 0.09, "reference_sites_in_r²SCAN": [{"is_this_atom's": true, "share": 0.33, "neighbours": "4 Ga at 1.87 to 2.08 Å", "Bader_charge_e": -1.31, "shift_from_the_mean_eV": 0.1}, {"share": 0.33, "neighbours": "3 Ga at 1.84 to 1.94 Å", "Bader_charge_e": -1.3, "shift_from_the_mean_eV": 0.12}, {"share": 0.33, "neighbours": "3 Ga at 1.84 to 1.94 Å", "Bader_charge_e": -1.3, "shift_from_the_mean_eV": -0.22}]}], "structure_in_r²SCAN": {"shape": "One Ca lies on a 6-fold site of Ga, with 6 O at 2.16 to 2.35 Å. One Zr lies on a 6-fold site of Ga, with 6 O at 1.96 to 2.19 Å. Those two atoms are 3.16 Å apart. The site of Ga that holds Ca is of kind 2 of 2, which has 6 O at 1.94 to 2.07 Å in the perfect crystal. The site of Ga that holds Zr is of kind 2 of 2, which has 6 O at 1.94 to 2.07 Å in the perfect crystal.", "largest_force_eV_per_Å": 0.03, "triplet_above_the_closed_shell_at_this_structure_and_k_point_eV": 3.68, "nearest_and_most_shifted_atoms": {"columns": "atom, x, y and z (Å from the defect's middle), Bader charge (e), and initial-state shift (eV; Ca 2p, Ga 2p, O 1s and Zr 3d) from its own site in the perfect crystal, or for one of the defect's own atoms from its reference", "rows": ["Ca1 0.005 -1.580 -0.011 +1.55 +0.52", "Zr2 -0.005 1.580 0.011 +2.65 -0.64", "O3 0.492 0.201 -1.294 -1.31 -0.14", "O4 0.378 3.219 -1.156 -1.31 +0.29", "O5 -2.028 1.549 -0.326 -1.32 +0.29", "O6 -0.102 0.157 1.572 -1.34 -0.25", "O7 2.010 1.599 0.765 -1.34 -0.01", "O8 -2.125 -1.465 -0.349 -1.33 -0.83", "O9 0.536 -3.306 -1.222 -1.32 -0.81", "O10 -0.130 3.176 1.503 -1.34 +0.06", "O11 -0.095 -3.209 1.559 -1.32 -0.53", "O12 2.088 -1.478 0.879 -1.33 -0.53", "Ga13 0.047 -4.599 0.076 +2.00 -0.23", "Ga14 0.016 4.692 0.083 +2.00 +0.15", "Ga15 1.777 -3.030 2.182 +2.00 -0.14", "Ga16 1.796 3.098 2.177 +2.00 +0.10", "O17 -1.074 -1.521 -3.109 -1.30 +0.26"]}, "references": {"Ca_Ga(-1)": "One Ca lies on a 6-fold site of Ga, with 6 O at 2.16 to 2.32 Å. The site of Ga that holds Ca is of kind 2 of 2, which has 6 O at 1.94 to 2.07 Å in the perfect crystal.", "Zr_Ga(+1)": "One Zr lies on a 6-fold site of Ga, with 6 O at 2.02 to 2.18 Å. The site of Ga that holds Zr is of kind 2 of 2, which has 6 O at 1.94 to 2.07 Å in the perfect crystal."}, "primitive_cell_Å": ["0.0000 3.0398 0.0000", "-1.3888 0.0000 5.6410", "6.1283 -1.5199 0.0022"], "supercell_matrix": [[-2, -2, -1], [-4, 1, 0], [1, -1, -2]], "nearest_image_Å": 12.6}, "run_times": ["r²SCAN relaxation in VASP, with core levels and a triplet's single point, 3 runs (170 atoms): 1,705 to 3,864 s each on 16 vCPUs (AMD EPYC, Intel Xeon).", "r²SCAN relaxation of the perfect cell in VASP, with core levels (170 atoms): 1,010 s on 16 vCPUs (AMD EPYC).", "r²SCAN single point in VASP, and its Bader charges in critic2, 4 runs (170 atoms): 614 to 766 s each on 16 vCPUs (AMD EPYC, Intel Xeon).", "r²SCAN single points without a core hole and with each, in VASP, from a semilocal warm-up, 4 runs (170 atoms): 704 to 1,848 s each on 16 vCPUs (AMD EPYC, Intel Xeon).", "HSE06 single point without a core hole, in VASP, from a semilocal warm-up, 4 runs (170 atoms): 2,408 to 3,531 s each on 16 vCPUs (AMD EPYC, Intel Xeon).", "HSE06 single point with a core hole, in VASP, from a semilocal warm-up, 8 runs (170 atoms): 1,899 to 3,276 s each on 16 vCPUs (AMD EPYC, Intel Xeon).", "PBEsol single points without a core hole and with each, in VASP, from a semilocal warm-up, 4 runs (170 atoms): 655 to 1,287 s each on 16 vCPUs (AMD EPYC, Intel Xeon).", "PBEsol single point without a core hole, in VASP, from a semilocal warm-up (170 atoms): 371 s on 16 vCPUs (AMD EPYC)."]}